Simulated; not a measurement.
{"formula": "TaMn3", "space_group": "R-3m", "property": "electric field gradients and quadrupole couplings", "method": {"name": "r²SCAN", "program": "dft", "known_error": "In our tests on 74 crystals, none a known magnet or with a U, 83 quadrupole couplings lay typically 10% from the measured ones, but small ones can be far off, and in four salts with nearly degenerate d orbitals Fe's Mössbauer splittings were mostly 1.6 to 3 times too large."}, "notes": ["The gradients are for atoms at rest. Vzz is the tensor's principal value of largest size. A coupling is the size of eQVzz/h, for the isotope's tabulated quadrupole moment Q (Stone, IAEA, INDC(NDS)-0833, 2021). A site's number counts its element's sites in the structure's order.", "Spin–orbit coupling is left out, which can move the gradients at and beside Ta. In our tests it moved some heavy elements' by next to nothing, and Bi's in Bi₂Se₃ by over half.", "The remaining notes are on the crystal's structure and ground state.", "A non-collinear magnetic order, of which none was calculated, may be lower.", "r²SCAN can give a metal moments that are too large, or that the real one lacks, and can choose the wrong order."], "caution": "Some of these results are doubtful; see the notes after them.", "values": {"sites": {"Ta1": {"Vzz_1e21_V_per_m2": -12.9, "asymmetry": 0.52, "isotope": "181Ta", "quadrupole_coupling_size_MHz": 992, "highest_NQR_line_MHz": 207}, "Ta2": {"Vzz_1e21_V_per_m2": -2.85, "asymmetry": 0.77, "isotope": "181Ta", "quadrupole_coupling_size_MHz": 218, "highest_NQR_line_MHz": 43.8}, "Mn1": {"Vzz_1e21_V_per_m2": -3.25, "asymmetry": 0.75, "Vzz_axis": "along c", "isotope": "55Mn", "quadrupole_coupling_size_MHz": 26.0, "highest_NQR_line_MHz": 7.16}, "Mn2": {"Vzz_1e21_V_per_m2": -2.74, "asymmetry": 0.52, "Vzz_axis": "along c", "isotope": "55Mn", "quadrupole_coupling_size_MHz": 21.9, "highest_NQR_line_MHz": 6.26}, "Mn3": {"Vzz_1e21_V_per_m2": -2.65, "asymmetry": 0.34, "isotope": "55Mn", "quadrupole_coupling_size_MHz": 21.2, "highest_NQR_line_MHz": 6.22}}}, "structure": {"cell": {"a": 4.924, "c": 23.89}, "sites": [["Ta", "3a", 0, 0, 0], ["Ta", "6c", 0, 0, 0.1407], ["Mn", "3b", 0, 0, 0.5], ["Mn", "6c", 0, 0, 0.3367], ["Mn", "18h", 0.1615, 0.8385, 0.2481]], "relaxed_in": "r²SCAN", "starting_structure": "a calculated one from the Alexandria database"}, "ground_state": {"method": "r²SCAN", "program": "dft", "energy_above_hull_meV_per_atom": 138, "magnetic_order": "antiferromagnetic"}, "notes_on_the_results": {"notes": ["By Löwdin's projections, Mn1's d orbitals hold 5.73 electrons, and dxy + dx²−y² − (dxz + dyz)/2 − dz² is −0.08, with z along the axis of Vzz; Mn2's d orbitals hold 5.70 electrons, and dxy + dx²−y² − (dxz + dyz)/2 − dz² is −0.01, with z along the axis of Vzz; Mn3's d orbitals hold 5.75 electrons, and dxy + dx²−y² − (dxz + dyz)/2 − dz² is −0.07, with z along the axis of Vzz. These counts move charge from anions to cations, so they compare only between sites with like neighbours, and to about 0.03 electron. A positive imbalance makes Vzz more positive, but uneven p orbitals, which aren't counted, often outweigh it.", "At Ta1 and Ta2, a coarser mesh of k-points may change the gradient by up to a quarter, or by 0.04 × 10²¹ V/m² where it is small.", "The gradients are those of the magnetic state, whose order, uneven filling of the orbitals or slight distortion can give a site a gradient or an asymmetry that the structure's symmetry forbids. Where it makes a site's atoms differ, the largest is given. Vzz runs from −2.65 to −2.48 at Mn3. An NQR line leaves out the hyperfine field of that order, which would split it.", "The remaining notes are on the crystal's structure and ground state.", "Another structure of this formula, one built by analogy with a form of TaNi₃, in space group Pmmn, lies 9 meV per atom below the crystal.", "In its magnetic order, a distortion strains the crystal by up to 1.3% and shifts atoms by up to 0.08 Å, which is averaged out in the structure that is given."]}, "run_times": {"this_property": ["r²SCAN single point with electric field gradients, 2 runs (24 atoms, spin-polarised): 99 s (270 k-points) and 4.2 min (640 k-points) on 16 vCPUs (Intel Xeon).", "r²SCAN single point (24 atoms, 270 k-points, spin-polarised): 2.3 min on 16 vCPUs (Intel Xeon).", "Together these used 2.2 vCPU-hours."]}}